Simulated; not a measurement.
{"material": "amorphous SiO₂/largely crystalline HfO₂ with an oxide layer of Ra, at 3.6×10¹⁴ cations/cm²", "family": "thinner and thicker dipole layers between amorphous silica and largely crystalline hafnia", "design": {"dopant": "Ra", "codopant": null, "share": 50, "cations": 4}, "added_cations_1e14_per_cm2": {"Ra": 3.63}, "method": "Learned potentials made this structure. NEP89 quenched the two films, and PET-MAD relaxed them, and then, with every mass set to 25 u, melted the middle of the stack at 5000 K, held it at 3200 K for 4.5 ps, cooled it to 1400 K in 9 ps and then to 100 K, and relaxed it. r²SCAN at 500 eV (PAW, Γ point, dipole correction) then relaxed it for up to 12 steps, towards 0.12 eV/Å. Atoms tagged 0 stayed where the potentials put them, and those tagged 2 moved as one body. The undoped stacks' and crystalline oxides' values were calculated beforehand in the DFT code, with the same PAW files. A threshold shift is the vacuum step of a blank, which is the same stack with a layer of HfO₂, less this stack's. The blank's layer has as many cations as this one. What HSE06 adds to the blank is taken from a blank with eight. No cell was tested for whether bonds still join the silica to the hafnia.", "check_against_measurements": "At this dose the method failed its check. With La, Al and Y, mean shifts from the blank were 0.165 V off, where predicting no shift gives 0.166, though the three came out in the measured order. From the stack with no layer, which wasn't the check's zero, they were 0.05 V off. The measured values were interpolated or scaled from other doses, and the other elements and quantities are unchecked at this one. No measured shift was compared for Ra.", "limits": "There is no silicon channel, gate metal or fixed charge, and the layer was put at the interface by hand. The potentials have no explicit long-range electrostatics. PET-MAD's energies favour large dipoles more than r²SCAN's do, so it probably exaggerates differences between layers. The slab's free faces can set its gap. The melt's height is fixed by an assumed volume for each oxide, which the added thickness mostly repeats.", "note": "This is one small glass. Its step scatters from glass to glass by 0.6 to 1.2 V, depending on the layer, so only the mean of many is a prediction. A state's shares are as the DFT code divides it among the atoms, and another division would give other shares.", "zero_of_the_shifts": "The blank only adds HfO₂ to HfO₂, which should shift nothing, yet its vacuum step lies 0.21 ± 0.05 V from that of the stack with no layer, for an unknown cause. So the zero of these shifts is unsure by about that much, and those from the blank were mostly more negative than the measured ones.", "threshold_shift_of_all_cells_V": {"mean": -0.875, "standard_error": 0.082, "cells": 128, "mean_from_the_stack_with_no_layer": -0.662}, "r2SCAN": {"vacuum_step_hafnia_less_silica_eV": -0.792, "slab_gap_eV": 4.1, "highest_filled_state_shares": {"Si": 0.01, "O": 0.94, "Hf": 0.04, "Ra": 0.01}, "lowest_empty_state_shares": {"Si": 0.02, "O": 0.56, "Hf": 0.36, "Ra": 0.06}, "threshold_shift_V": -0.275, "largest_force_left_eV_per_angstrom": 0.091, "dopants": {"Ra": {"effective_coordination_number": 6.67, "oxygen_bond_angstrom": 2.822, "share_of_its_oxygens_on_Si": 0.32, "share_of_its_oxygens_on_Hf": 0.82}}, "Si_O_Si_bridges": 44, "oxygens_on_one_Si": 8, "O_O_bonds": 0}, "structure_from_the_learned_potentials": {"cell_angstrom": [10.5, 10.5, 28.0], "elements": "Si Si Si O O Si O Si O O O O O Si O Si O Si O O O Si O O Si O O O O O Si Si Si O Si Si O Si O O O O Si O Si O O O O O Si Si O O O Si Si O O O Si O O Si O O O O O O O O Hf O O O Hf O O O O O O O O O O O Hf Hf O O O O Hf O Hf Hf Hf Hf Hf O O O O Hf O Hf O Hf Hf O O O O Hf O O Hf O Hf Hf Hf O O Hf Hf O Hf Hf O O O O Hf O O O O O O O O O Ra Ra Ra O O Ra O O", "tags": "10000010011110101010001000001111110011000001101000111111111011110110100012221221221222211111122111212121121212221121112221122111221221211122122111111111", "positions_angstrom": [[2.98, 5.356, 11.112], [4.351, 6.326, 8.661], [2.448, 8.462, 7.812], [2.838, 4.144, 5.972], [7.627, 9.33, 5.114], [5.653, 1.527, 7.561], [5.145, 0.761, 8.838], [7.677, 0.293, 5.809], [6.146, 0.677, 6.242], [10.461, 4.06, 12.846], [5.915, 9.883, 12.521], [4.068, 6.189, 10.242], [2.528, 6.295, 12.329], [7.079, 5.138, 5.914], [7.075, 9.834, 9.935], [1.261, 4.443, 6.222], [10.354, 3.371, 10.279], [0.442, 7.311, 6.163], [4.742, 9.082, 10.369], [1.574, 8.473, 6.429], [0.241, 3.421, 5.421], [9.214, 2.897, 5.737], [8.632, 5.927, 12.454], [8.537, 1.519, 5.078], [8.112, 7.9, 5.744], [5.745, 7.101, 8.503], [7.882, 7.853, 7.365], [10.353, 6.924, 7.614], [9.991, 7.213, 10.6], [8.918, 9.829, 11.552], [10.432, 7.773, 9.075], [8.668, 10.08, 9.985], [8.438, 6.842, 11.13], [1.662, 5.179, 10.169], [7.291, 6.694, 8.354], [4.309, 4.074, 6.65], [0.711, 9.79, 12.583], [6.216, 9.103, 11.108], [3.362, 9.729, 8.16], [4.557, 2.524, 6.963], [8.149, 4.062, 5.353], [8.451, 0.153, 7.226], [8.473, 1.536, 8.095], [9.501, 9.089, 9.045], [4.085, 10.32, 9.533], [7.405, 5.312, 7.506], [1.47, 8.282, 9.132], [3.285, 7.091, 7.726], [7.002, 2.208, 8.165], [9.685, 7.836, 5.31], [4.647, 9.77, 13.616], [9.723, 5.321, 13.54], [7.944, 6.208, 9.732], [2.183, 2.697, 9.373], [9.142, 10.381, 14.192], [9.768, 0.008, 12.727], [2.823, 2.367, 10.83], [9.018, 1.094, 9.549], [1.621, 2.222, 11.939], [4.376, 4.826, 8.085], [0.111, 2.842, 11.804], [5.165, 8.831, 14.836], [3.55, 3.776, 11.334], [1.104, 3.915, 9.34], [0.984, 4.418, 7.842], [3.428, 0.861, 10.646], [3.372, 9.104, 12.89], [9.368, 2.627, 7.335], [9.704, 1.633, 12.385], [7.318, 6.586, 5.18], [1.026, 5.926, 5.584], [5.529, 4.662, 5.725], [4.217, 8.162, 16.481], [3.932, 6.364, 21.1], [6.419, 1.118, 22.859], [3.932, 9.863, 21.101], [9.296, 1.227, 17.771], [6.462, 6.364, 20.902], [1.214, 6.36, 20.923], [8.254, 3.135, 17.444], [6.418, 4.615, 22.856], [3.62, 1.11, 22.92], [2.853, 9.71, 17.306], [8.859, 8.112, 22.922], [1.174, 4.61, 22.879], [6.419, 8.12, 22.852], [9.189, 2.857, 21.107], [7.887, 1.116, 19.222], [6.767, 9.879, 18.729], [6.393, 6.695, 18.795], [0.083, 10.212, 17.179], [7.14, 7.799, 11.497], [1.242, 4.591, 15.805], [6.461, 9.871, 20.898], [2.471, 6.361, 22.502], [7.882, 0.036, 16.949], [1.22, 6.208, 18.814], [9.947, 4.385, 16.754], [10.306, 1.109, 21.402], [1.313, 9.895, 18.728], [7.712, 9.862, 22.487], [2.504, 7.033, 17.485], [1.216, 9.862, 20.921], [5.882, 4.642, 19.004], [5.387, 9.83, 17.27], [2.471, 2.86, 22.502], [5.221, 8.165, 19.304], [10.304, 4.609, 21.405], [3.445, 6.709, 15.173], [7.712, 6.362, 22.489], [2.471, 9.861, 22.503], [9.188, 9.86, 21.105], [10.43, 6.364, 17.129], [2.557, 4.555, 18.777], [6.464, 2.86, 20.899], [1.599, 2.796, 18.744], [5.587, 6.79, 16.987], [5.353, 1.092, 19.302], [7.712, 2.858, 22.488], [3.619, 8.111, 22.918], [5.05, 4.614, 21.383], [6.659, 2.748, 18.738], [1.556, 6.577, 15.661], [1.216, 2.855, 20.92], [3.934, 2.862, 21.103], [1.73, 8.079, 12.986], [4.055, 0.872, 17.753], [10.488, 4.51, 19.016], [5.049, 8.115, 21.381], [5.051, 1.113, 21.382], [2.625, 1.028, 19.199], [1.175, 8.113, 22.879], [8.858, 4.608, 22.92], [0.232, 6.554, 13.895], [10.305, 8.111, 21.404], [7.769, 8.101, 18.514], [0.11, 1.109, 19.314], [2.821, 2.275, 17.026], [1.175, 1.113, 22.879], [8.861, 1.108, 22.921], [1.44, 8.498, 14.908], [9.189, 6.361, 21.11], [3.618, 4.613, 22.917], [4.353, 0.737, 14.248], [1.648, 0.927, 14.947], [6.886, 1.339, 14.864], [8.897, 8.364, 15.915], [5.577, 2.285, 17.108], [0.458, 8.111, 19.258], [4.131, 4.483, 16.591], [0.254, 2.553, 17.12], [9.036, 4.812, 14.943]]}, "structure_after_r2SCAN": {"cell_angstrom": [10.5, 10.5, 28.0], "elements": "Si Si Si O O Si O Si O O O O O Si O Si O Si O O O Si O O Si O O O O O Si Si Si O Si Si O Si O O O O Si O Si O O O O O Si Si O O O Si Si O O O Si O O Si O O O O O O O O Hf O O O Hf O O O O O O O O O O O Hf Hf O O O O Hf O Hf Hf Hf Hf Hf O O O O Hf O Hf O Hf Hf O O O O Hf O O Hf O Hf Hf Hf O O Hf Hf O Hf Hf O O O O Hf O O O O O O O O O Ra Ra Ra O O Ra O O", "tags": "10000010011110101010001000001111110011000001101000111111111011110110100012221221221222211111122111212121121212221121112221122111221221211122122111111111", "positions_angstrom": [[3.094, 5.293, 11.111], [4.351, 6.326, 8.661], [2.448, 8.462, 7.812], [2.838, 4.144, 5.972], [7.627, 9.33, 5.114], [5.653, 1.527, 7.561], [5.203, 0.707, 8.818], [7.677, 0.293, 5.809], [6.146, 0.677, 6.242], [10.535, 4.03, 12.768], [6.083, 9.946, 12.384], [4.129, 6.185, 10.24], [2.701, 6.206, 12.354], [7.079, 5.138, 5.914], [7.182, 9.717, 9.843], [1.261, 4.443, 6.222], [10.436, 3.327, 10.222], [0.442, 7.311, 6.163], [4.819, 9.039, 10.314], [1.574, 8.473, 6.429], [0.241, 3.421, 5.421], [9.214, 2.897, 5.737], [8.74, 5.906, 12.455], [8.537, 1.519, 5.078], [8.112, 7.9, 5.744], [5.745, 7.101, 8.503], [7.882, 7.853, 7.365], [10.353, 6.924, 7.614], [10.002, 7.188, 10.547], [9.03, 9.774, 11.51], [10.467, 7.767, 9.065], [8.752, 10.057, 9.955], [8.478, 6.793, 11.128], [1.764, 5.135, 10.176], [7.291, 6.694, 8.354], [4.309, 4.074, 6.65], [0.939, 9.739, 12.349], [6.304, 9.06, 11.041], [3.362, 9.729, 8.16], [4.557, 2.524, 6.963], [8.149, 4.062, 5.353], [8.451, 0.153, 7.226], [8.473, 1.536, 8.095], [9.627, 9.134, 8.983], [4.135, 10.279, 9.52], [7.405, 5.312, 7.506], [1.513, 8.236, 9.144], [3.285, 7.091, 7.726], [7.002, 2.208, 8.165], [9.685, 7.836, 5.31], [4.908, 9.738, 13.56], [9.903, 5.323, 13.503], [7.945, 6.186, 9.723], [2.284, 2.692, 9.319], [9.545, 10.299, 14.118], [10.009, -0.056, 12.608], [2.924, 2.346, 10.776], [9.016, 1.098, 9.545], [1.732, 2.238, 11.884], [4.376, 4.826, 8.085], [0.207, 2.81, 11.753], [5.544, 8.747, 14.661], [3.702, 3.728, 11.271], [1.183, 3.894, 9.323], [0.984, 4.418, 7.842], [3.501, 0.834, 10.616], [3.601, 9.099, 12.857], [9.368, 2.627, 7.335], [9.839, 1.563, 12.276], [7.318, 6.586, 5.18], [1.026, 5.926, 5.584], [5.529, 4.662, 5.725], [4.742, 7.998, 16.35], [4.655, 6.194, 20.938], [7.142, 0.947, 22.697], [4.655, 9.693, 20.94], [9.881, 1.078, 17.646], [7.185, 6.194, 20.741], [1.938, 6.19, 20.762], [8.836, 2.995, 17.316], [7.141, 4.445, 22.695], [4.343, 0.94, 22.758], [3.415, 9.57, 17.109], [9.582, 7.942, 22.761], [1.897, 4.44, 22.718], [7.142, 7.95, 22.691], [9.912, 2.687, 20.946], [8.511, 0.965, 19.102], [7.377, 9.724, 18.54], [6.977, 6.524, 18.61], [0.64, 10.055, 17.056], [7.186, 7.752, 11.497], [1.661, 4.474, 15.486], [7.184, 9.701, 20.737], [3.194, 6.191, 22.341], [8.442, -0.103, 16.846], [1.858, 6.04, 18.648], [10.485, 4.257, 16.615], [11.029, 0.938, 21.241], [1.924, 9.745, 18.546], [8.435, 9.692, 22.325], [3.072, 6.891, 17.285], [1.939, 9.692, 20.76], [6.488, 4.468, 18.881], [5.957, 9.655, 17.106], [3.194, 2.689, 22.341], [5.838, 7.992, 19.148], [11.026, 4.438, 21.243], [3.91, 6.635, 14.987], [8.435, 6.191, 22.328], [3.194, 9.691, 22.342], [9.911, 9.69, 20.944], [11.013, 6.207, 17.009], [3.161, 4.41, 18.549], [7.186, 2.69, 20.738], [2.226, 2.642, 18.537], [6.134, 6.624, 16.822], [5.98, 0.912, 19.12], [8.434, 2.688, 22.327], [4.342, 7.941, 22.757], [5.773, 4.443, 21.222], [7.252, 2.591, 18.564], [2.033, 6.448, 15.474], [1.939, 2.685, 20.759], [4.657, 2.692, 20.942], [1.951, 8.067, 12.87], [4.652, 0.73, 17.554], [11.117, 4.348, 18.869], [5.772, 7.945, 21.219], [5.774, 0.943, 21.221], [3.267, 0.869, 19.023], [1.898, 7.942, 22.718], [9.581, 4.438, 22.759], [0.451, 6.531, 13.767], [11.028, 7.941, 21.243], [8.351, 7.913, 18.326], [0.757, 0.97, 19.15], [3.388, 2.142, 16.867], [1.898, 0.943, 22.718], [9.584, 0.938, 22.76], [1.733, 8.376, 14.773], [9.912, 6.19, 20.949], [4.341, 4.442, 22.756], [4.649, 0.664, 14.263], [2.019, 0.794, 14.86], [7.303, 1.155, 14.74], [9.389, 8.184, 15.774], [6.142, 2.155, 16.951], [1.144, 7.954, 19.127], [4.707, 4.337, 16.26], [0.811, 2.42, 16.936], [9.335, 4.832, 14.953]]}, "run_times": ["melt and quench of 2 cells with the learned potential PET-MAD, 64 runs (152 atoms): 1,861 to 4,522 s each on 4 vCPUs (AMD EPYC, Intel Xeon).", "r²SCAN relaxation, 128 runs (152 atoms): 225 to 1,373 s each on 16 vCPUs (AMD EPYC, Intel Xeon).", "HSE06 single point, 4 runs (152 atoms): 377 to 443 s each on 16 vCPUs (AMD EPYC)."]}